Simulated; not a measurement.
{"formula": "MgHfN2", "space_group": "I4_1/amd", "property": "quasiparticle band gap", "method": {"name": "G₀W₀ from r²SCAN, without phonons or spin–orbit coupling, but for the values that name the coupling", "program": "dft", "known_error": "In our tests on nine chalcogenides, nitrides and silicides of early transition metals, G₀W₀ from r²SCAN missed the measured gap by 0.15 eV on average, and was usually too wide."}, "notes": ["For the gap with spin–orbit coupling, each band edge is moved as the coupling moves it in r²SCAN.", "The DFT code gives the quasiparticle levels, and our own scripts extrapolate them in plane waves and k-points and interpolate them onto a denser mesh of k-points."], "structure": {"origin_choice": 2, "cell": {"a": 4.418, "c": 9.142}, "sites": [["Mg", "4a", 0, 0.75, 0.125], ["Hf", "4b", 0, 0.25, 0.375], ["N", "8e", 0, 0.25, 0.1353]], "relaxed_in": "r²SCAN", "starting_structure": "a calculated one from the Open Quantum Materials Database"}, "values": {"band_gap_eV": 1.93, "gap_type": "direct", "valence_top_at": "Γ", "conduction_bottom_at": "Γ", "least_direct_gap_eV": 1.93, "numerical_error_eV": 0.06, "quasiparticle_weight_at_valence_top": 0.78, "quasiparticle_weight_at_conduction_bottom": 0.82, "gap_between_the_same_states_in_r²SCAN_eV": 1.2, "gap_between_the_same_states_with_bare_exchange_eV": 8.5, "band_gap_with_spin_orbit_eV": 1.86, "least_direct_gap_with_spin_orbit_eV": 1.86}, "ground_state": {"method": "r²SCAN", "program": "dft", "energy_above_hull_meV_per_atom": 0, "band_gap_eV": 1.19, "band_gap_with_spin_orbit_eV": 1.13, "magnetic_order": "none"}, "notes_on_the_results": {"notes": ["On 147 k-points, with the screening and the empty bands cut off at 100 eV, G₀W₀'s gap is an unconverged 1.54 eV. Extrapolating the mesh, from 75 and 147 points, changes that by 0.00 eV. Extrapolating the basis, by runs with harder PAW files and cutoffs of up to 400 eV on a coarser mesh, and by a remainder that is fitted to higher cutoffs in small cells, changes it by +0.39 eV. The numerical error is about ±0.06 eV, mostly from the basis."]}, "run_times": {"this_property": ["G₀W₀@r²SCAN quasiparticle energies with their ground state, 4 runs (8 atoms): from 10 s (9 k-points, 249 bands, 100 eV screening cutoff) to 26 s (75 k-points, 249 bands, 100 eV screening cutoff) on 4 vCPUs, summing to 64 s.", "G₀W₀@r²SCAN quasiparticle energies with their ground state, 2 runs (8 atoms): 13 s (9 k-points, 1,667 bands, 400 eV screening cutoff) and 15 s (147 k-points, 249 bands, 100 eV screening cutoff) on 16 vCPUs.", "r²SCAN single point with band energies (8 atoms, 5×5×5 k-mesh, bands at 26 k-points): 6 s on 4 vCPUs (AMD EPYC).", "r²SCAN+SOC single point with band energies (8 atoms, 5×5×5 k-mesh, with a search for the band edges over many further k-points): 20 s on 4 vCPUs (Intel Xeon Platinum 8259CL).", "Together these used 13 vCPU-minutes."]}}